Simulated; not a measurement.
{"formula": "Sc8AsP3Te3", "space_group": "R-3m", "property": "optical response and colour of a metal", "method": {"name": "r²SCAN", "program": "dft", "known_error": "In our tests on 21 metals, its reflectance near 633 nm missed the measured one by 4 percentage points in the median, but by 19 to 28 in copper, TiN and AuAl₂, and in an earlier test by 38 in VN."}, "notes": ["The spectrum is that of independent particles, without local fields or spin–orbit coupling. The free electrons' damping isn't calculated, but taken as 0.1 eV. The transitions between bands are smeared by 0.1 eV, and their lifetimes, which would smooth peaks and dips, are left out.", "A reflectance is a flat surface's at normal incidence, and the colour is that of its mirror reflection in daylight. They and ε are means over polarisations. The film is free-standing and has that mean ε, and the sunlight is AM1.5G. The sphere is far smaller than the wavelength, and a value for a range is a mean over photon energy.", "The lowest plasmon is taken as the first energy at which ε₁ rises through zero with an ε₂ under 2, or under 5 if that zero is sharp. The strongest peak of energy loss can lie far higher. Over 8 eV ε₁ often grazes zero, so the plasmon can be many eV wide, and another zero could have counted. Its energy hasn't been tested against measurement."], "values": {"unscreened_plasma_energy_of_free_electrons_eV": 2.52, "least_unscreened_plasma_energy_over_polarisations_eV": 1.49, "polarisation_of_plasmon_and_onset": "across c", "lowest_plasmon_eV": 16.79, "interband_onset_eV": null, "reflectance_percent": {"450 nm": 36, "550 nm": 33, "633 nm": 31, "650 nm": 32}, "permittivity_at_633_nm": {"ε1": 6.3, "ε2": 7.7}, "interband_ε2": {"0.5 eV": 29, "0.75 eV": 12, "1 eV": 8.4, "1.25 eV": 7.7, "1.5 eV": 6.8, "2 eV": 7.3, "3 eV": 12, "5 eV": 8.4}, "colour_CIELAB": {"L*": 63, "a*": 1, "b*": -5, "C*": 5}, "sunlight_absorbed_by_an_opaque_piece_percent": 60, "daylight_through_a_10_nm_film_percent": 46, "width_of_hyperbolic_range_eV": 0.04, "absorption_of_a_small_sphere_in_water_um2_per_um3": {"400 to 700 nm": 12, "700 to 1350 nm": 11}, "mean_interband_ε2_from_800_to_2500_nm": 11}, "structure": {"cell": {"a": 7.743, "c": 19.757}, "sites": [["Sc", "6c", 0, 0, 0.2656], ["Sc", "18h", 0.1621, 0.8379, 0.5953], ["As", "3a", 0, 0, 0], ["P", "9e", 0.5, 0, 0], ["Te", "9d", 0.5, 0, 0.5]], "relaxed_in": "r²SCAN", "starting_structure": "a calculated one from the Alexandria database"}, "ground_state": {"method": "r²SCAN", "program": "dft", "energy_above_hull_meV_per_atom": 82, "magnetic_order": "none"}, "notes_on_the_results": {"notes": ["The free electrons' plasma energy is 2.52 eV (2.9 across c and 1.5 along c). The plasmon is given for light polarised across c, where the crystal conducts best. That polarisation's ε₁ first rises through zero at 1.38 eV, but with an ε₂ of 6.3 that is too damped to count as a plasmon. The lowest zero that is sharp, or has little loss, is the plasmon at 16.79 eV.", "Up to 8 eV, the mean ε₂ of the transitions between bands has a local peak of 12 at 3.0 eV. For light polarised across c, the ε₂ of the transitions between bands is already over 1 at 0.3 eV, the lowest energy that is looked at, so no onset is given. A clear window, in which it stays under 1 just above the plasmon, is looked for only where the plasmon lies under 5 eV.", "At 633 nm, depending on the polarisation, it reflects 29% across c and 35% along c, a contrast of 6 points.", "Between 0.5 and 5 eV, a small sphere of it in water absorbs with its most prominent peak at 1.31 eV, where its cross-section for each volume is 14 μm² per μm³ and ε is −1.1 + 6.6i for the polarisation that absorbs most. By 5 eV that cross-section has risen further, to 51. The sphere's plasmon needs ε₁ near −3.5 and a small ε₂.", "From 0.57 eV to 1.37 eV, ε₁ is negative for one polarisation and positive for another, and that is the widest of several such stretches. But to count as hyperbolic it has to be larger in size than ε₂ in both, and no such range is 0.05 eV wide. Within that stretch it comes nearest at 0.96 eV, where ε is −11 + 10i across c and 8.8 + 8.6i along c."]}, "run_times": {"this_property": ["r²SCAN single point with independent-particle optics (15 atoms, 6×6×6 k-mesh, 220 bands, k·p interpolation between the k-points): 3.2 min on 4 vCPUs (Intel Xeon)."]}}